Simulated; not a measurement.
{"formula": "Sc2AsSe", "space_group": "P6_3/mmc", "property": "vacancy", "of": {"defect": "Se vacancy", "charge": 0}, "method": {"name": "r²SCAN supercell, relaxed in a fixed cell", "program": "dft", "known_error": "In 25 pure metals the vacancy's energy was 0.3 eV from the measured one on average and up to 1.1 eV off; no alloy or metallic compound was checked, and of magnetic compounds only two oxides, whose O vacancies were 0.3 and 0.9 eV too high."}, "notes": ["It is in a supercell of 56 atoms that repeats every 10.2 Å.", "In the compound the chemical potential of Se is at most its element's, and wherever it is lower, the vacancy costs less by as much."], "values": {"formation_energy_with_its_atom_put_in_its_element_eV": 4.8, "the_same_with_no_atom_moved_eV": 4.85, "element_as": "trigonal Se (space group P3_121)", "change_of_net_moment_muB": 0.0}, "structure": {"cell": {"a": 3.843, "c": 12.899}, "sites": [["Sc", "4f", "1/3", "2/3", 0.6156], ["As", "2a", 0, 0, 0], ["Se", "2c", "1/3", "2/3", 0.25]], "relaxed_in": "r²SCAN", "starting_structure": "a calculated one from the Alexandria database"}, "ground_state": {"method": "r²SCAN", "program": "dft", "energy_above_hull_meV_per_atom": 0, "magnetic_order": "none"}, "notes_on_the_results": {"notes": ["Relaxing moves the nearest atoms: 6 Sc by 0.03 Å outwards.", "A learned potential (PET-OMat) gave DFT its first guess, and found no other low minimum by pushing the atoms around this vacancy."]}, "run_times": {"this_property": ["The learned potential PET-OMat, relaxations of a supercell with a vacancy (55 atoms, 1 defect position): 38 s on 16 vCPUs (AMD EPYC).", "r²SCAN relaxation in a fixed cell, 2 runs (3×3×3 k-mesh): 39 s (55 atoms, 4 steps) and 48 s (56 atoms, 3 steps) on 16 vCPUs (AMD EPYC).", "r²SCAN single point, 5 runs: from 5 s (8 atoms, 189 k-points) to 5.8 min (55 atoms, 180 k-points) on 4 vCPUs, summing to 9.8 min.", "r²SCAN single point (55 atoms, 3×3×3 k-mesh, spin-polarised): 5 s on one H100 GPU.", "Together these used 72 vCPU-minutes and 5 s of an H100.", "Its runs, timed or not, include those on the perfect crystal, but not any shared ones behind its element's energy."]}}